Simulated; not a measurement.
{"formula": "C20H14N4", "space_group": "P-1", "property": "band gap", "method": {"name": "HSE06, without phonons or spin–orbit coupling, but for the values that name the coupling", "program": "dft", "known_error": ""}, "notes": ["Coordinates of k are in the reciprocal axes of the conventional cell."], "values": {"band_gap_eV": 2.67, "gap_type": "indirect", "valence_top_at": "zone-boundary point k = (0.5, 0, −0.5)", "conduction_bottom_at": "zone-boundary point k = (0.5, −0.5, 0)", "least_direct_gap_eV": 2.79, "least_direct_gap_at": "zone-boundary point k = (0.5, 0, −0.5)", "band_gap_with_spin_orbit_eV": 2.67}, "structure": {"cell": {"a": 5.64, "b": 7.892, "c": 8.601, "alpha": 94.76, "beta": 106.38, "gamma": 96.07}, "sites": [["C", "2i", 0.0194, 0.2554, 0.3877], ["C", "2i", 0.0472, 0.8722, 0.8897], ["C", "2i", 0.0906, 0.7468, 0.7759], ["C", "2i", 0.113, 0.0024, 0.1704], ["C", "2i", 0.1543, 0.8775, 0.0585], ["C", "2i", 0.18, 0.134, 0.4466], ["C", "2i", 0.225, 0.0108, 0.3413], ["C", "2i", 0.2416, 0.6207, 0.2036], ["C", "2i", 0.4455, 0.5353, 0.2444], ["C", "2i", 0.4574, 0.2625, 0.8871], ["H", "2i", 0.0146, 0.6491, 0.5257], ["H", "2i", 0.0587, 0.6036, 0.2213], ["H", "2i", 0.208, 0.6508, 0.8209], ["H", "2i", 0.263, 0.138, 0.5769], ["H", "2i", 0.343, 0.9158, 0.3877], ["H", "2i", 0.3641, 0.176, 0.9487], ["H", "2i", 0.4671, 0.4244, 0.3103], ["N", "2i", 0.3061, 0.7507, 0.1195], ["N", "2i", 0.3679, 0.3907, 0.812]], "relaxed_in": "r²SCAN+rVV10", "starting_structure": "a measured one from the Crystallography Open Database"}, "ground_state": {"method": "r²SCAN+rVV10", "program": "dft", "energy_above_hull_meV_per_atom": 217, "band_gap_eV": 2.09, "magnetic_order": "none"}, "notes_on_the_results": {"notes": ["Spin–orbit coupling doesn't change the gap in r²SCAN on this structure, and so is taken not to change HSE06's.", "The remaining notes are on the crystal's structure and ground state.", "Its volume ends 5% smaller than in the measured structure from which it began. The calculation leaves out thermal and zero-point expansion."]}, "run_times": {"this_property": ["HSE06 single point with band energies (38 atoms, 32 k-points, bands at 7 k-points): 29 s on 16 vCPUs (AMD EPYC).", "r²SCAN single point, 2 runs (38 atoms): 6 s (32 k-points) and 12 s (112 k-points) on 16 vCPUs (AMD EPYC).", "r²SCAN single point with band energies, 3 runs (38 atoms, 32 k-points): from 6 s (bands at 15 k-points) to 12 s (bands at 132 k-points) on 16 vCPUs (AMD EPYC), summing to 28 s.", "r²SCAN+SOC single point with band energies (38 atoms, 32 k-points, with a search for the band edges over many further k-points): 14 s on 16 vCPUs (AMD EPYC).", "Together these used 24 vCPU-minutes.", "Of these, the runs added for a study of the band edges with spin–orbit coupling (methods run: r²SCAN, r²SCAN+SOC) used 16 vCPU-minutes.", "A calculation may also rest on runs that weren't added for it."]}}